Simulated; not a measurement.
{"formula": "CsHoZnTe3", "space_group": "Cmcm", "property": "relaxed structure and formation energy", "method": {"name": "r²SCAN+rVV10", "program": "our DFT code", "known_error": "On compounds with a large volume per atom in our tests, it missed measured formation enthalpies by 0.06 eV per atom and volumes by 1.7% on average. Its competing phases and elements may have used one too. Put on one zero, their energies agreed within 0.13 meV per atom in nine of ten, but about one magnetic run in fifty ended in another state."}, "notes": ["A learned potential took the relaxation's first steps, and DFT finished it. No distortion of lower symmetry was looked for, except any that an order of spins or orbitals brings, so the crystal may be unstable against one.", "The values with spin–orbit coupling rest on a further run, with no atom moved. All the others leave it out. In our tests on six compounds, our DFT code and VASP differed by 0.01 eV per atom on average in the coupling's effect on the formation energy.", "The hull is built from a list of measured and predicted phases of these elements, in the same method. Most of those were relaxed by a learned potential and then loosely by DFT, which in a few left the potential's cell as it was.", "A label such as Te1 counts that element's sites, in the structure's order.", "The formation energy is relative to bcc Cs, hcp Ho (taken without spin, though weak 5d moments would lower that metal by about 20 meV per atom in r²SCAN with 4f frozen), hcp Zn and trigonal Te.", "Our list of phases has no other structure of this formula, so none was compared.", "Ho is calculated as trivalent, with its 4f electrons held in the core, so their moment and levels are left out. Its PAW file is pslibrary's, regenerated with an added f projector that was set by agreement with VASP.", "Holding 4f in the core leaves false steps in formation energy from one lanthanide to the next. The energy above the hull mostly cancels these steps. A frozen 4f shell overstates the lanthanides' contraction. In our r²SCAN tests against measured cells, insulators' volumes were typically 2% too large with Pr or Nd and 1 to 2% too small with Dy to Tm, against 0.5% too large with Y, La or Lu.", "The gap in r²SCAN+rVV10 is typically 20 to 30% too narrow, by our tests.", "With spin–orbit coupling a gap in r²SCAN+rVV10 is usually too narrow, so it needn't be nearer the real one than the gap without.", "Its values with spin–orbit coupling are our DFT code's without it, plus the changes that VASP finds in r²SCAN, since our DFT code can't add it with our PAW files that hold 4f electrons in the core."], "values": {"formation_energy_eV_per_atom": -1.304, "energy_above_hull_meV_per_atom": 0, "band_gap_eV": 1.7, "gap_is_direct": true, "least_direct_gap_eV": 1.7, "density_g_per_cm3": 5.86, "volume_Å3_per_atom": 35.22, "magnetic_order_without_4f_moments": "none", "formation_energy_with_spin_orbit_eV_per_atom": -1.291, "band_gap_with_spin_orbit_eV": 1.47, "least_direct_gap_with_spin_orbit_eV": 1.47, "dimensions_of_bonding": 3, "is_polar": false, "nearest_neighbours_Å": {"Zn–Te": 2.63, "Ho–Te": 3.05, "Cs–Te": 3.81}, "neighbours": {"Cs": "8 Te (2 at 3.81, 4 at 3.84 and 2 at 4.09 Å)", "Ho": "6 Te (2 at 3.05 and 4 at 3.06 Å) [HoTe₆ octahedron]", "Zn": "4 Te (2 at 2.63 and 2 at 2.73 Å) [ZnTe₄ tetrahedron, angles 106 to 117°]", "Te1": "2 Zn at 2.73 Å (106° apart), 2 Ho at 3.05 Å and 2 Cs at 3.81 Å", "Te2": "1 Zn at 2.63 Å, 2 Ho at 3.06 Å and 3 Cs (2 at 3.84 and 1 at 4.09 Å)"}, "shortest_distances_of_other_pairs_Å": {"Ho–Zn": 3.68}, "lowest_mixture_of_other_formulas": [{"formula": "CsHoTe2", "space_group": "P6_3/mmc", "share_of_atoms": 0.667, "formation_energy_eV_per_atom": -1.654, "structure_is_by_analogy": true}, {"formula": "ZnTe", "space_group": "F-43m", "share_of_atoms": 0.333, "formation_energy_eV_per_atom": -0.534, "structure_is_from": "the Materials Project"}], "energy_above_that_mixture_meV_per_atom": -24}, "measured": ["Measured at 153 K: a = 4.376 Å, b = 16.721 Å and c = 11.582 Å (Yao et al., Inorganic Chemistry, 2004; COD 4312035). The relaxed volume is 0.3% smaller. In the measured cell, the relaxed fractional coordinates put every atom within 0.02 Å of its measured place.", "Measured: band gap 2.12 eV (approximate value).", "Measured: band gap 2.12 eV (orthorhombic, approximate).", "Measured: density 5.847 g/cm³ (orthorhombic, 153 K, calculated from X-ray cell).", "Measured: volume 35.31 Å³/atom (153 K, diffraction)."], "structure": {"cell": {"a": 4.364, "b": 16.744, "c": 11.568}, "sites": [["Cs", "4c", 0, 0.2554, 0.25], ["Ho", "4a", 0, 0, 0], ["Zn", "4c", 0, 0.5402, 0.25], ["Te", "4c", 0, 0.9419, 0.25], ["Te", "8f", 0, 0.3775, 0.5562]], "relaxed_in": "r²SCAN+rVV10", "before_relaxation": {"source": "a measured one from the Crystallography Open Database", "space_group": "Cmcm", "cell": {"a": 4.376, "b": 16.721, "c": 11.582}, "sites": [["Cs", "4c", 0, 0.2555, 0.25], ["Ho", "4a", 0, 0, 0], ["Zn", "4c", 0, 0.5397, 0.25], ["Te", "4c", 0, 0.9411, 0.25], ["Te", "8f", 0, 0.3776, 0.556]]}}, "notes_on_the_results": {"notes": ["Through its 6 Te, Ho shares edges with 2 Ho and 4 Zn, and corners with 2 Ho (Ho–Te–Ho 143°). Through its 4 Te, Zn shares edges with 4 Ho, and corners with 2 Zn (Zn–Te–Zn 106°). That count leaves out Cs.", "The relaxed crystal is itself among the listed phases, one from the Materials Project, and the Materials Project or the COD lists a sample in its space group.", "No moments survive from a start with parallel spins.", "The band gap is direct, at Γ. The conduction bands are as low at the zone-boundary point k = (0, 1, 0), to within 0.01 eV. Here k is in the reciprocal axes of the conventional cell.", "In VASP's r²SCAN, the gap with spin–orbit coupling is 1.50 eV, against 1.73 eV without it. Its band edges weren't searched for again with spin–orbit coupling, so its gap with that may be too wide."]}, "run_times": {"relaxation_and_ground_state": ["Our DFT code, r²SCAN+rVV10 single point (12 atoms, 24 k-points, spin-polarised): 17 s on 4 vCPUs (AMD EPYC).", "Our DFT code, r²SCAN+rVV10 relaxation (12 atoms, 24 k-points, 7 steps): 21 s on 4 vCPUs (AMD EPYC).", "Our DFT code, r²SCAN+rVV10 relaxation (12 atoms, 120 k-points, 3 steps): 8 s on 16 vCPUs (AMD EPYC).", "Our DFT code, r²SCAN+rVV10 single point with band energies (12 atoms, 24 k-points, bands at 49 k-points): 7 s on 16 vCPUs (AMD EPYC).", "Our DFT code, r²SCAN+rVV10 single point with band energies (12 atoms, 24 k-points, bands at 8 k-points): 18 s on 4 vCPUs (AMD EPYC)."]}}